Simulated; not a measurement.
{"formula": "C11H14N2O6S", "space_group": "P2_1", "property": "spin–orbit splittings at the band edges", "method": {"name": "r²SCAN with spin–orbit coupling", "program": "dft", "known_error": "In our tests on 11 semiconductors with no atom heavier than tellurium, r²SCAN's split-off energies were typically 5% under the measured ones (in Carrier and Wei, arXiv:cond-mat/0403409), while its gaps are usually too narrow, and its spin splittings have had only one test against measurement (Sakano et al., arXiv:1205.3005)."}, "notes": ["The bands, and so the gap, were made self-consistent with spin–orbit coupling, with no atom moved.", "Coordinates of k are in the reciprocal axes of the conventional cell.", "The remaining notes are on the crystal's structure and ground state.", "In a crystal of molecules, the gap in r²SCAN+rVV10 was typically 35 to 45% narrower than by G₀W₀ in our tests."], "values": {"r²SCAN_gap_without_the_coupling_eV": 3.92, "r²SCAN_gap_with_the_coupling_eV": 3.92, "valence_top_at": "zone-boundary point k = (0.5, 0, −0.5)", "conduction_bottom_at": "zone-boundary point k = (0.5, 0, 0)", "valence_spin_splitting_meV": 0, "valence_spin_splitting_coefficient_α_eV_Å": "under 0.05", "conduction_spin_splitting_meV": 0, "conduction_spin_splitting_coefficient_α_eV_Å": "under 0.05"}, "structure": {"cell": {"a": 7.04, "b": 8.991, "c": 10.821, "beta": 107.37}, "sites": [["C", "2a", 0.004, 0, 0.4471], ["C", "2a", 0.0227, 0.6102, 0.9247], ["C", "2a", 0.0543, 0.391, 0.6488], ["C", "2a", 0.0791, 0.7809, 0.3403], ["C", "2a", 0.1814, 0.4888, 0.9524], ["C", "2a", 0.1943, 0.9973, 0.5318], ["C", "2a", 0.2713, 0.7787, 0.4243], ["C", "2a", 0.3028, 0.4925, 0.097], ["C", "2a", 0.3299, 0.888, 0.5202], ["C", "2a", 0.3478, 0.2829, 0.3994], ["C", "2a", 0.468, 0.3797, 0.1193], ["H", "2a", 0.0316, 0.6955, 0.2668], ["H", "2a", 0.1009, 0.5845, 0.5441], ["H", "2a", 0.1056, 0.3813, 0.9324], ["H", "2a", 0.2347, 0.1555, 0.0584], ["H", "2a", 0.2052, 0.462, 0.1544], ["H", "2a", 0.2113, 0.3085, 0.3235], ["H", "2a", 0.2422, 0.0792, 0.6083], ["H", "2a", 0.2356, 0.8573, 0.8511], ["H", "2a", 0.3203, 0.2839, 0.4933], ["H", "2a", 0.3217, 0.0405, 0.8487], ["H", "2a", 0.3637, 0.6035, 0.1241], ["H", "2a", 0.373, 0.6925, 0.4144], ["H", "2a", 0.3835, 0.6034, 0.8698], ["H", "2a", 0.4032, 0.1745, 0.3803], ["O", "2a", 0.0351, 0.7249, 0.8676], ["O", "2a", 0.1242, 0.0783, 0.0284], ["O", "2a", 0.3344, 0.2433, 0.805], ["O", "2a", 0.4299, 0.4547, 0.687], ["O", "2a", 0.4304, 0.2433, 0.1089], ["O", "2a", 0.4867, 0.3976, 0.3948], ["N", "2a", 0.3094, 0.5049, 0.8712], ["N", "2a", 0.3484, 0.9299, 0.8556], ["S", "2a", 0.2988, 0.3927, 0.7531]], "relaxed_in": "r²SCAN+rVV10", "starting_structure": "a measured one from the Crystallography Open Database"}, "ground_state": {"method": "r²SCAN+rVV10", "program": "dft", "energy_above_hull_meV_per_atom": 210, "magnetic_order": "none"}, "notes_on_the_results": {"notes": ["Without the coupling, neither edge is a threefold level that lies clear of the other bands, so no split-off energy is given.", "Spins at the valence edge: the band's two branches lie within 1 meV of each other. Near the zone-boundary point k = (0.5, 0, −0.5) they have no splitting that is linear in k, or one with a coefficient under 0.05 eV Å.", "Spins at the conduction edge: the band's two branches lie within 1 meV of each other. Near the zone-boundary point k = (0.5, 0, 0) they have no splitting that is linear in k, or one with a coefficient under 0.05 eV Å."]}, "run_times": {"this_property": ["r²SCAN single point, 2 runs (68 atoms): 10 s (16 k-points) and 28 s (72 k-points) on 16 vCPUs (AMD EPYC).", "r²SCAN single point with band energies, 3 runs (68 atoms, 16 k-points): from 21 s (bands at 36 k-points) to 50 s (bands at 69 k-points) on 16 vCPUs (AMD EPYC), summing to 1.7 min.", "r²SCAN+SOC single point with band energies (68 atoms, 16 k-points, with a search for the band edges over many further k-points): 8.8 min on 16 vCPUs (Intel Xeon).", "Together these used 3.0 vCPU-hours."]}}